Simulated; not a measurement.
{"formula": "Ba6Cd2In", "space_group": "Fmmm", "property": "relaxed structure and formation energy", "method": {"name": "r²SCAN", "program": "dft", "known_error": "On layered and molecular crystals in our tests, it missed measured formation enthalpies by 0.09 eV per atom on average, and without dispersion forces made volumes 4% too large. Its competing phases and elements may have used any of our builds. Put on one zero, their energies agreed within 0.13 meV per atom in nine of ten, but about one magnetic run in fifty ended in another state."}, "notes": ["A learned potential took the relaxation's first steps, and DFT finished it. No distortion of lower symmetry was looked for, except any that an order of spins or orbitals brings, so the crystal may be unstable against one.", "The hull is built from a list of measured and predicted phases of these elements, in the same method. Most of those were relaxed by a learned potential and then loosely by DFT, which in a few left the potential's cell as it was.", "The states at the Fermi level are averaged over about 0.1 eV.", "A label such as Ba1 counts that element's sites, in the structure's order.", "The formation energy is relative to bcc Ba, hcp Cd and tetragonal In.", "Our list of phases has no other structure of this formula, so none was compared."], "structure": {"cell": {"a": 6.082, "b": 15.476, "c": 18.231}, "sites": [["Ba", "8h", 0, 0.3709, 0], ["Ba", "16m", 0, 0.1279, 0.1666], ["Cd", "8i", 0, 0, 0.3334], ["In", "4a", 0, 0, 0]], "relaxed_in": "r²SCAN", "before_relaxation": {"source": "a calculated one from the Alexandria database", "space_group": "Fmmm", "cell": {"a": 6.11, "b": 15.246, "c": 18.307}, "sites": [["Ba", "8h", 0, 0.3672, 0], ["Ba", "16m", 0, 0.1316, 0.1664], ["Cd", "8i", 0, 0, 0.3337], ["In", "4a", 0, 0, 0]]}}, "values": {"formation_energy_eV_per_atom": -0.318, "energy_above_hull_meV_per_atom": 6, "cohesive_energy_eV_per_atom": 2.18, "band_gap_eV": 0.0, "states_at_fermi_level_per_eV_per_atom": 0.83, "unenhanced_sommerfeld_coefficient_mJ_per_K2_per_mol_of_atoms": 1.96, "density_g_per_cm3": 4.5, "volume_Å3_per_atom": 47.66, "magnetic_order": "none", "dimensions_of_bonding": 2, "is_polar": false, "nearest_neighbours_Å": {"Ba–In": 3.62, "Ba–Cd": 3.63}, "neighbours": {"Ba1": "2 Cd at 3.64 Å, 2 In at 3.64 Å and 5 Ba (1 at 4.00 and 4 at 4.30 Å)", "Ba2": "1 In at 3.62 Å, 3 Cd at 3.63 Å and 5 Ba (1 at 3.96 and 4 at 4.30 Å)", "Cd": "8 Ba (6 at 3.63 and 2 at 3.64 Å) [cube]", "In": "8 Ba (4 at 3.62 and 4 at 3.64 Å) [cube]"}, "lowest_mixture_of_other_formulas": [{"formula": "Ba2Cd", "space_group": "I4/mmm", "share_of_atoms": 0.485, "formation_energy_eV_per_atom": -0.261, "structure_is_from": "the Materials Project"}, {"formula": "Ba28In11", "space_group": "Imm2", "share_of_atoms": 0.394, "formation_energy_eV_per_atom": -0.395, "structure_is_by_analogy": true}, {"formula": "BaCd", "space_group": "Pm-3m", "share_of_atoms": 0.121, "formation_energy_eV_per_atom": -0.346, "structure_is_from": "the Materials Project"}], "energy_above_that_mixture_meV_per_atom": 6}, "notes_on_the_results": {"notes": ["The strongest bonds, judged by their lengths, form layers, and the shortest contact between those is Ba–Ba at 4.82 Å.", "The relaxed crystal is itself among the listed phases, one from Alexandria.", "No lower state came from starting with parallel or opposed spins. The relaxation ended with a net 0.19 μB in its cell of 9 atoms, which counts as only a trace, so the final run had no spin."]}, "run_times": {"relaxation_and_ground_state": ["The learned potential PET-MAD, first guess at the structure, which DFT may not use (9 atoms): 12 s on 4 vCPUs (AMD EPYC).", "r²SCAN single point, 8 runs (9 atoms): from 16 s (80 k-points, light settings) to 1.9 min (81 k-points, spin-polarised, light settings) on 4 vCPUs, summing to 5.0 min.", "r²SCAN single point, 3 runs (spin-polarised, light settings): from 11 s (9 atoms, 81 k-points) to 25 s (18 atoms, 40 k-points) on 16 vCPUs, summing to 52 s.", "r²SCAN relaxation (9 atoms, 96 k-points, spin-polarised, 6 steps): 2.9 min on 4 vCPUs (Intel Xeon 6975P-C).", "r²SCAN relaxation (9 atoms, 256 k-points, 4 steps): 4 s on one H100 GPU.", "r²SCAN single point with band energies (9 atoms, 160 k-points, bands at 121 k-points): 56 s on 4 vCPUs (Intel Xeon).", "Together these used 50 vCPU-minutes and 4 s of an H100."]}}